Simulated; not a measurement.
{"title": "A matched pair for the selective deposition of In₂O₃: InCp, with no inhibitor, on Mo(110) and on HfO₂", "precursor": "InCp [(cyclopentadienyl)indium]", "series": ["Selective deposition: each precursor, with no inhibitor, on two surfaces. The first is bare Mo(110), and the second is amorphous HfO₂ with 6.7 OH per nm²"], "method": "Plane-wave PAW DFT, on periodic slabs. Learned potentials quenched any glass and proposed the poses and paths, and r²SCAN+rVV10 refined the lowest, so it gives the structures, bond lengths and charges. The other functionals' energies are single points on those structures, with hybrids only where the slab has a gap. A lower pose or path may exist, and only a few sorts of first reaction were searched.", "known_errors": "Such calculations failed our test of whether they predict a measured selectivity. A kinetic rule, which we fixed beforehand, turned their energies into a call of growth on one surface, on the other, or with no selectivity. It was right for 22 of 50 published cases (44%), where always saying “no selectivity” is right for 25. Of the 25 selective cases it got 6 and had 3 backwards, and it called 9 of the other 25 selective. Where all the functionals agreed it was right for 19 of 38. On 24 further cases it got 11, as does that same guess. This tests the slabs, the energies and that rule together, and says nothing of any one energy's accuracy. The simpler comparisons of rates that are given here weren't tested themselves, and neither they nor the methods' agreement should be read as a forecast of whether or where a film grows. Each surface is one small, ideal patch, which is taken to stay as it is. A rate is that of the most reactive site that was found, however scarce, so a face with few such sites can seem as reactive as one with many. Steps, grain boundaries, dirt, later reactions, the precursor's decomposition in the gas and the growth of nuclei are left out, so a ratio of first steps' rates isn't a film's selectivity. This method's transition states missed our check against measurements: r²SCAN+rVV10 put 18 of 19, mostly of small molecules on silicon and metals, lower against the gas than experiments do, and was off by 0.38 eV on average (76% of their mean size, or 3.7 decades in a rate at 250 °C), and rev-vdW-DF2 by 0.30 eV (59%). A second check judged r²SCAN+rVV10's mean errors by pass marks that we fixed beforehand. Its measurements are mostly of small molecules, and its desorptions mostly of weakly bound ones, near 200 K. The 55 free-energy barriers to desorption from metals were 22% off, mostly too high, which passes, but is no better than guessing one value for all (rev-vdW-DF2 was 30% off, mostly too low, and misses). Without Au and Ag r²SCAN+rVV10's error is 32%, which would miss. The 31 on bare oxides and graphite were 18% off, which passes (rev-vdW-DF2 was 29% off, and misses). The 20 prefactors of desorption were 1.5 decades off, mostly too high, which only just passes, but is no better than guessing one value for all. The 16 free-energy barriers to a first reaction on metals were 26% off, mostly too low, which misses (rev-vdW-DF2 was 26% off, mostly too low, and misses). The 14 free-energy barriers to a layer's decomposition on metals were 51% off, mostly too high, which misses, and is no better than guessing one value for all (rev-vdW-DF2 was 50% off, and misses). The worst was four times too high, in a perfect layer that left its fragments no free site, and 3 more layers gave no value. The 10 chances that a precursor reacts at a collision were 4.2 decades off, too high in 8, which misses, and is no better than guessing one value for all (rev-vdW-DF2 was 4.0 decades off, too high in 8, and misses). About half of those references are our estimates from the dose that saturates a face, whereas the calculation is for its best site. The 12 chances that H₂ or CH₄ reacts at a collision with a metal were 1.6 decades off, too high in 12, which passes (rev-vdW-DF2 was 1.0 decades off, too high in 10, and passes). The 43 full layers' densities were 27% off, which misses. On metals the outcome was right for 42 of 43 molecules that react on heating, and 18 of 27 that leave whole, which misses. Another 5 of its slowest cases hadn't ended. No rate was checked for a precursor of Mo, Ru or Hf, on a native oxide, or for any precursor on a layer.", "definitions": "Energies are electronic ones, in eV, with no zero-point term. A binding energy, a top and a reaction energy count from the surface and the molecule apart, and are negative where they lie lower. A reaction's top is its highest saddle, or what stands in for one, and its products may lie higher still. Its barrier is that top above the whole molecule's bound state, as it's given. No barrier was searched between that state and the gas or a path's start, so the desorption barrier is taken as the binding's size. A reaction's values are those of the site where its path was followed, and its product may lie lower at another. A table of the fastest reaction's rates takes each method's own fastest at each temperature. A star marks what is bound to the surface, and ·H a molecule or ligand that has taken up a hydrogen.", "rates": {"about": "Rates are by transition-state theory, from each named method's energies on r²SCAN+rVV10's structures, with a value for each temperature. The spread is the range of the methods' logarithms. rev-vdW-DF2 and optB88-vdW are close kin, so their agreement shows little. Gases are ideal, with their translation, rigid rotation, symmetry number and spin. Calculated vibrations are r²SCAN+rVV10's harmonic ones, of the whole molecule and of the surface's light atoms that it engages. A small imaginary one counts as real, and any under 50 cm⁻¹ is raised to that. Estimated vibrations come from a rule of ours, which turns a gas's rigid motions into soft vibrations and is fitted to calculated ones, so their prefactors are only typical ones. On 919 calculated states, most of them outside that fit, it misses the free energy's thermal part by 12% on average (about 13-fold in a rate at 280 °C), and by far more with bulky ligands, so it's shifted to match a like calculated state where there is one. Every site is taken to cover 0.2 nm², to match the calculated one, to ignore its neighbours and to trap each molecule that strikes it while it's empty. Desorption follows from that by detailed balance. “At once” marks a constant over kT/h, about 10¹³ s⁻¹, where this theory fails and no spread is given. A reaction's rate is how fast an unreacted site is converted for good, if that were its only reaction. A product can fall back until its by-product leaves, or until a further step uses it up, which is assumed to take a second. Only the time that a site spends unreacted is counted, so a rate can exceed that step's. An H atom that splits off an arriving molecule on a metal is assumed not to return. The rate includes the wait for a molecule, so it can't exceed the collisions, and methods that all reach that limit may still differ on the barrier. Tunnelling, other conformers and a weakly bound molecule's free gliding are left out, so the spread isn't the whole error. These are single steps on an ideal face, and not rates of growth.", "celsius": [150, 250, 350], "pressures_Pa": {"precursor": 10}}, "surfaces": {"Mo(110)": {"is": "bare Mo(110)", "work_function_eV": {"r²SCAN+rVV10": 4.74}}, "HfO₂": {"is": "amorphous HfO₂ with 6.7 OH per nm²", "note": "This is one patch of 1.2 nm² of one glass, whose sites differ from each other and from other patches'.", "slab's_band_edges_from_the_vacuum_eV": {"r²SCAN+rVV10": {"highest_filled": -5.69, "lowest_empty": -1.4}, "HSE06-D3(BJ)": {"highest_filled": -6.39, "lowest_empty": -1.07}}}}, "precursor_on_the_clean_surfaces": {"Mo(110)": {"cell": "1.12 nm², 64 atoms before the gas, 3×3 k-points and 510 eV", "doubts": ["Some of these results are doubtful; see the notes after them."], "whole_molecule": {"held_by": "4 bonds between its In and the face's Mo, 5 bonds between its C and the face's Mo and 1 bond between its H and the face's Mo", "shortest_distances_Å": {"its In to the face's Mo": 2.8, "its C to the face's Mo": 2.32, "its H to the face's Mo": 2.01}, "its_most_stretched_bond": "In–C, by 48%", "bader_charge_of_the_bound_molecule_e": -0.6, "binding_energy_eV": {"r²SCAN+rVV10": -2.71, "rev-vdW-DF2": -2.35, "optB88-vdW": -2.24, "spread": "0.47 eV (17%)"}, "vibrations": "calculated", "desorption": {"log10_prefactor_per_second_at_250_C": 17.1, "log10_rate_constant_per_second": {"r²SCAN+rVV10": [-15.2, -9.0, -4.8], "rev-vdW-DF2": [-10.8, -5.5, -1.8], "optB88-vdW": [-9.6, -4.4, -1.0], "spread": [5.6, 4.6, 3.8]}}}, "fastest_reaction_by_r²SCAN+rVV10_at_250_C": {"equation": "InCp → In* + C₅H₅*", "doubts": ["Some of these results are doubtful; see the notes after them."], "sort": "scission of its In–C₅H₅ bond", "lengths_at_its_top_Å": {"In–C, parting": 2.79}, "bader_charge_of_the_gas's_atoms_at_its_end_e": -1.04, "barrier_eV": {"r²SCAN+rVV10": 0.13, "rev-vdW-DF2": 0.05, "optB88-vdW": 0.02, "spread": "0.11 eV (85%)"}, "top_eV": {"r²SCAN+rVV10": -2.59, "rev-vdW-DF2": -2.3, "optB88-vdW": -2.23, "spread": "0.36 eV (14%)"}, "reaction_energy_eV": {"r²SCAN+rVV10": -3.97, "rev-vdW-DF2": -3.58, "optB88-vdW": -3.4, "spread": "0.57 eV (14%)"}, "vibrations": "calculated", "log10_prefactor_per_second_at_250_C": 12.8, "notes_on_the_results": {"doubts": ["One of its bonds parts where no saddle was located, so its saddle is that of another stage."]}}, "log10_rate_of_the_fastest_reaction_per_site_per_second": {"r²SCAN+rVV10": [4.3, 4.2, 4.2], "rev-vdW-DF2": [4.3, 4.2, 4.2], "optB88-vdW": [4.3, 4.2, 4.2], "spread": [0.0, 0.0, 0.0]}, "other_reactions": [{"equation": "InCp → C₅H₄In* + H*, by C–H scission", "r²SCAN+rVV10": {"top_eV": -2.38, "reaction_energy_eV": -3.44}}], "notes_on_the_results": {"doubts": ["The bound molecule has a bond far longer than in the gas (In–C, by 48%), so it's only loosely called whole. Its binding, and the barriers that count from it, are those of a molecule that has already opened or partly come apart."]}}, "HfO₂": {"cell": "1.19 nm², 105 atoms before the gas, 1×1 k-points and 540 eV", "whole_molecule": {"held_by": "no bond or hydrogen bond, going by distances", "shortest_distances_Å": {"its In to the face's Hf": 3.91}, "its_most_stretched_bond": "In–C, by 5%", "bader_charge_of_the_bound_molecule_e": 0.03, "binding_energy_eV": {"r²SCAN+rVV10": -0.86, "rev-vdW-DF2": -0.71, "optB88-vdW": -0.94, "HSE06-D3(BJ)": -1.03, "ωB97M-V": -0.96, "spread": "0.32 eV (37%)"}, "vibrations": "calculated", "desorption": {"log10_prefactor_per_second_at_250_C": 15.9, "log10_rate_constant_per_second": {"r²SCAN+rVV10": [6.9, 8.7, 9.8], "rev-vdW-DF2": [8.7, 10.1, 11.0], "optB88-vdW": [6.0, 7.9, 9.2], "HSE06-D3(BJ)": [4.9, 7.0, 8.5], "ωB97M-V": [5.8, 7.7, 9.0], "spread": [3.8, 3.1, 2.5]}}}, "fastest_reaction_by_r²SCAN+rVV10_at_250_C": {"equation": "O–H* + InCp → O–In* + CpH", "sort": "exchange of its C₅H₅ with the face's O–H", "lengths_at_its_top_Å": {"O–H, parting": 1.24, "H–C, forming": 1.39, "In–O, forming": 2.46}, "barrier_eV": {"r²SCAN+rVV10": 0.76, "rev-vdW-DF2": 0.71, "optB88-vdW": 0.8, "HSE06-D3(BJ)": 0.94, "ωB97M-V": 1.12, "spread": "0.41 eV (54%)"}, "top_eV": {"r²SCAN+rVV10": -0.1, "rev-vdW-DF2": 0.0, "optB88-vdW": -0.14, "HSE06-D3(BJ)": -0.08, "ωB97M-V": 0.16, "spread": "0.30 eV (300%)"}, "reaction_energy_with_the_by_product_in_the_gas_eV": {"r²SCAN+rVV10": -0.19, "rev-vdW-DF2": -0.13, "optB88-vdW": -0.25, "HSE06-D3(BJ)": -0.17, "ωB97M-V": -0.21, "spread": "0.12 eV (63%)"}, "desorption_barrier_of_the_by_product_eV": {"r²SCAN+rVV10": 0.48, "rev-vdW-DF2": 0.4, "optB88-vdW": 0.49, "HSE06-D3(BJ)": 0.52, "ωB97M-V": 0.47, "spread": "0.12 eV (25%)"}, "vibrations": "calculated", "log10_prefactor_per_second_at_250_C": 11.9}, "log10_rate_of_the_fastest_reaction_per_site_per_second": {"r²SCAN+rVV10": [1.9, 1.5, 1.3], "rev-vdW-DF2": [0.7, 0.5, 0.5], "optB88-vdW": [2.3, 1.9, 1.6], "HSE06-D3(BJ)": [1.6, 1.3, 1.1], "ωB97M-V": [-1.3, -1.0, -0.8], "spread": [3.6, 2.9, 2.4]}, "other_reactions": [{"equation": "InCp → In* + C₅H₅*", "r²SCAN+rVV10": {"top_eV": -0.2, "reaction_energy_eV": -0.36}, "notes_on_the_results": {"doubts": ["At 250 °C its product mostly falls back."]}}]}}, "comparison": {"about": "These are calculated steps on ideal slabs, and no forecast of whether or where a film grows, even where the methods agree. A rule that we built on such steps called 22 of 50 published cases of selective deposition rightly (44%), where always saying “no selectivity” gets 25. What follows comes from the same states as the rates above. The precursor's uptake is how often an empty site gains it for at least a second. Where the bound molecule stays that long, every collision is assumed to count, less any that a calculated saddle before that state turns back. Otherwise it's the collisions times the chance of its likeliest reaction that leaves its central atom there. It has a range where a product can fall back or carry that atom off, or where the whole molecule, if it ignored its neighbours, would fill most sites but leaves within a second, as the further step that uses that state up takes a second or no time. Where r²SCAN+rVV10 has a by-product leave within that second, its calculated exit is the further step, and gives no range.", "log10_of_the_precursor's_uptake_on_Mo(110)_over_that_on_HfO₂": {"r²SCAN+rVV10": [2.4, 2.7, 2.9], "rev-vdW-DF2": [3.6, 3.7, 3.7], "optB88-vdW": ["0.7 to 1.9", "1.3 to 2.3", 2.6], "spread": [2.9, 2.4, 1.1]}, "at_250_C": "By r²SCAN+rVV10, on Mo(110) the precursor binds by 2.7 eV and stays, and is assumed to be taken up at every collision, which is an upper limit, as any barrier on its way in is left out. On Mo(110) its bound state already has a bond far longer than in the gas, and so is partly reacted. On HfO₂ the precursor is taken up by reacting (O–H* + InCp → O–In* + CpH), at about 10^2 s⁻¹. Its calculated uptake is at least tenfold faster on Mo(110) by all 3 methods. It's over 1 s⁻¹ on both by all 3 methods."}, "run_times": {"about": "Measured hours of all the calculations that this pair draws on, most of which other records share. A card is a GPU.", "programs": ["dft", "dft", "PET-MAD-S 1.6.0", "simple-dftd3 1.7"], "r²SCAN+rVV10": {"core_hours": 460.58}, "rev-vdW-DF2": {"core_hours": 25.26}, "optB88-vdW": {"core_hours": 31.1}, "HSE06-D3(BJ)": {"core_hours": 42.24, "card_hours": 0.01}, "ωB97M-V": {"core_hours": 202.41, "card_hours": 0.01}, "searches, and other runs": {"core_hours": 122.85, "card_hours": 0.06}}}